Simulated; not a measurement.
{"formula": "Sc3Zr3RuTe2", "space_group": "P-62m", "property": "electric field gradients and quadrupole couplings", "method": {"name": "r²SCAN", "program": "dft", "known_error": "In our tests on 74 crystals, 83 quadrupole couplings of various elements lay typically 10% from the measured ones, and within 25% four times in five, though small ones can be far off."}, "notes": ["The gradients are for atoms at rest. Vzz is the tensor's principal value of largest size. A coupling is the size of eQVzz/h, for the isotope's tabulated quadrupole moment Q (Stone, IAEA, INDC(NDS)-0833, 2021).", "Spin–orbit coupling is left out, which can move the gradients at and beside Te. In our tests it moved some heavy elements' by next to nothing, and Bi's in Bi₂Se₃ by over half."], "caution": "Some of these results are doubtful; see the notes after them.", "structure": {"cell": {"a": 7.881, "c": 3.685}, "sites": [["Sc", "3f", 0.3978, 0, 0], ["Zr", "3g", 0.7553, 0, 0.5], ["Ru", "1a", 0, 0, 0], ["Te", "2d", "1/3", "2/3", 0.5]], "relaxed_in": "r²SCAN", "starting_structure": "a calculated one from the Open Quantum Materials Database"}, "values": {"sites": {"Sc": {"Vzz_1e21_V_per_m2": -3.43, "asymmetry": 0.6, "Vzz_axis": "at right angles to c (towards a neighbouring Ru)", "isotope": "45Sc", "quadrupole_coupling_size_MHz": 18.3, "highest_NQR_line_MHz": 3.77}, "Zr": {"Vzz_1e21_V_per_m2": -5.81, "asymmetry": 0.38, "isotope": "91Zr", "quadrupole_coupling_size_MHz": 24.7, "highest_NQR_line_MHz": 7.22}, "Ru": {"Vzz_1e21_V_per_m2": 17.2, "asymmetry": 0.0, "isotope": "101Ru", "quadrupole_coupling_size_MHz": 191, "highest_NQR_line_MHz": 57.4}, "Te": {"Vzz_1e21_V_per_m2": -10.7, "asymmetry": 0.0}}}, "ground_state": {"method": "r²SCAN", "program": "dft", "energy_above_hull_meV_per_atom": 38, "magnetic_order": "none"}, "notes_on_the_results": {"notes": ["At Zr, Ru and Te, a coarser mesh of k-points may change the gradient by up to a quarter, or by 0.04 × 10²¹ V/m² where it is small."]}, "run_times": {"this_property": ["r²SCAN single point with electric field gradients (9 atoms, 2,662 k-points): 26 s on 16 vCPUs (AMD EPYC).", "r²SCAN single point with electric field gradients (9 atoms, 1,088 k-points): 41 s on 4 vCPUs (AMD EPYC).", "Together these used 9.7 vCPU-minutes."]}}